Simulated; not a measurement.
{"formula": "Ca2CeThN4", "space_group": "P2/m", "property": "orbital make-up of the electronic states", "method": {"name": "r²SCAN, with Löwdin's projections of the states", "program": "our DFT code", "known_error": "In our tests on 61 crystals, our DFT code and VASP agreed within 0.05 eV on a centre and 1 point on a share nine times in ten, but another choice of orbitals often changes a share by 10 to 60% of itself, and typically moves a centre by 0.1 eV, or by 0.3 for an early metal's d and 0.7 for a metal's p."}, "notes": ["Our DFT code projects the states on free atoms' orbitals, made orthogonal by Löwdin's method, and our own script averages over energy, so counts and shares are approximate.", "A shell's centre is the mean energy of the middle 80% of its filled states, over all its element's atoms, and its marks are the means around their 10% and 90% points. Its count includes its share of the bonds, so a formally empty shell has one too.", "What a shell has below the lowest energy that is counted, as in the 2s bands of N, O and F, is left out, so its count can be short.", "Energies are from the valence-band top, and states are counted down to −12 eV. A shell may have gaps between its marks, so its centre is a mean and needn't be a level. Weight in a distant band can pull a mark far out, and the centre too.", "The shares of the highest filled and the lowest empty state are means over any states that are degenerate with them. Those within 0.3 eV can differ, since a flatter band nearby can outweigh that state.", "In reality the 5f states of Th are much changed by spin–orbit coupling and by correlation, which are left out, so their figures are only a rough guide.", "The rest of the states lies in shells that aren't named, such as most elements' outer s, or in no orbital, as between the atoms. Most metals' empty p shells aren't projected on, so their neighbours' counts and shares take in part of that weight.", "The empty d shell of Ca is projected on for the shares, and not for the counts.", "The d shells of Ca, Ce and Th are wide enough to take in part of the neighbours' states, so their weight in the filled states can be too high.", "The f shell of Th is empty in the free atom, so its count is mixed in from other states, and its weight in the filled states depends much on the projection.", "These states are calculated without spin–orbit coupling, which would split Ce 4f, Th 5f and Th 6d.", "The remaining notes are on the crystal's structure and ground state.", "The gap in r²SCAN is typically 20 to 30% too narrow, by our tests.", "With spin–orbit coupling a gap in r²SCAN is usually too narrow, so it needn't be nearer the real one than the gap without."], "values": {"filled_shells": {"Ce 5d": {"electrons_per_atom": 1.8, "centre_eV": -1.87, "lower_mark_eV": -6.3, "upper_mark_eV": -0.7}, "Ce 4f": {"electrons_per_atom": 0.9, "centre_eV": -0.83, "lower_mark_eV": -2.0, "upper_mark_eV": -0.4}, "Th 6d": {"electrons_per_atom": 1.9, "centre_eV": -1.92, "lower_mark_eV": -5.6, "upper_mark_eV": -0.8}, "Th 5f": {"electrons_per_atom": 0.7, "centre_eV": -1.09, "lower_mark_eV": -5.8, "upper_mark_eV": -0.4}, "N 2p": {"electrons_per_atom": 4.2, "centre_eV": -1.28, "lower_mark_eV": -2.5, "upper_mark_eV": -0.3}}, "shares_within_0.3_eV_of_the_valence_band_top_percent": {"N 2p": 75, "Ca 3d": 8, "Ce 4f": 3, "Th 5f": 3, "Ce 5d": 2, "Th 6d": 1, "the rest": 9}, "shares_within_0.3_eV_of_the_conduction_band_bottom_percent": {"Ce 4f": 91, "Ca 3d": 4, "Th 6d": 2, "Ce 5d": 1, "N 2p": 1, "Th 5f": 1, "the rest": 1}, "shares_of_the_highest_filled_state_percent": {"N 2p": 77, "Ce 4f": 11, "Th 5f": 3, "the rest": 9}, "shares_of_the_lowest_empty_state_percent": {"Ce 4f": 88, "Th 6d": 5, "Ca 3d": 5, "N 2p": 1, "the rest": 1}}, "structure": {"cell": {"a": 6.116, "b": 3.617, "c": 6.26, "beta": 109.93}, "sites": [["Ca", "1a", 0, 0, 0], ["Ca", "1f", 0, 0.5, 0.5], ["Ce", "1e", 0.5, 0.5, 0], ["Th", "1g", 0.5, 0, 0.5], ["N", "2m", 0.2773, 0, 0.7627], ["N", "2n", 0.2756, 0.5, 0.2546]], "relaxed_in": "r²SCAN", "starting_structure": "a calculated one from the Alexandria database"}, "ground_state": {"method": "r²SCAN", "program": "our DFT code", "energy_above_hull_meV_per_atom": 12, "magnetic_order": "none"}, "run_times": {"this_property": ["Our DFT code, r²SCAN single point with density of states, 2 runs (8 atoms, 175 k-points, 1,500-point k-mesh for the density of states): 25 to 35 s each on 16 vCPUs (Intel Xeon).", "Of these, the runs added for the analysis of the shells (methods run: r²SCAN) used 6.7 vCPU-minutes.", "Of these, the runs added for the analysis of the band edges (methods run: r²SCAN) used 9.3 vCPU-minutes.", "A calculation may also rest on runs that weren't added for it."]}}